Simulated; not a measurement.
{"formula": "Y3Bi2Sb", "space_group": "P-3m1", "property": "plasma frequency and Fermi velocity", "method": {"name": "r²SCAN+rVV10", "program": "The DFT code and BoltzTraP2 26.3.1", "known_error": "In our tests on 28 metals, its plasma frequencies missed the measured ones by 13% in the median and were mostly too high, most of all in the magnets Fe and FeSn, at 1.7 and 2.6 times the measured."}, "notes": ["BoltzTraP2 interpolated the bands from 119 irreducible k-points. The sums over the Fermi surface are at 300 K, without spin–orbit coupling. The plasma frequency is Drude's, unscreened. All electrons are taken to have one mean free path λ, which isn't calculated. Correlations that make electrons heavier are left out."], "values": {"plasma_frequency_eV": 2.25, "rms_fermi_velocity_1e5_m_per_s": 7.18, "resistivity_times_mean_free_path_1e-16_ohm_m2": 71.6, "lowest_plasma_frequency_eV": 2.22, "highest_plasma_frequency_eV": 2.26, "resistivity_times_mean_free_path_along_best_axis_1e-16_ohm_m2": 70.6, "resistivity_times_mean_free_path_along_worst_axis_1e-16_ohm_m2": 73.6}, "structure": {"cell": {"a": 4.419, "c": 10.85}, "sites": [["Y", "1a", 0, 0, 0], ["Y", "2d", "1/3", "2/3", 0.3378], ["Bi", "2d", "1/3", "2/3", 0.8316], ["Sb", "1b", 0, 0, 0.5]], "relaxed_in": "r²SCAN+rVV10", "starting_structure": "a calculated one from the Open Quantum Materials Database"}, "ground_state": {"method": "r²SCAN+rVV10", "program": "dft", "energy_above_hull_meV_per_atom": 1, "magnetic_order": "none"}, "notes_on_the_results": {"notes": ["The plasma frequency is 2.26 eV in the ab plane and 2.22 along c, with a root mean square of 2.25. On their own k-mesh, these sums have 0.11 states per eV and atom at the Fermi level.", "The resistivity times λ is 70.6 × 10⁻¹⁶ Ω m² in the ab plane and 73.6 along c, with a harmonic mean of 71.6.", "The remaining notes are on the crystal's structure and ground state.", "Spin–orbit coupling takes the ground state's density of states at the Fermi level from 0.12 to 0.14 per eV per atom."]}, "run_times": {"this_property": ["r²SCAN+rVV10 single point with band energies (6 atoms, 243 k-points, bands at 60 k-points): 13 s on 4 vCPUs (AMD EPYC).", "r²SCAN+rVV10 single point with band energies, 2 runs (6 atoms, 243 k-points): 7 s (bands at 119 k-points) and 11 s (bands at 320 k-points) on 16 vCPUs (AMD EPYC).", "BoltzTraP2, band interpolation and Boltzmann transport, 2 runs (6 atoms, 4 bands): 7 s (60 irreducible k-points) and 8 s (119 irreducible k-points) on 4 vCPUs (AMD EPYC).", "Together these used 6.7 vCPU-minutes."]}}